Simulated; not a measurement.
{"formula": "ScWN3", "space_group": "P2_1/m", "property": "effective masses", "method": {"name": "r²SCAN without spin–orbit coupling or phonons, as the bare bands' conductivity masses, averaged over each edge's carriers at 300 K", "program": "The DFT code and BoltzTraP2 26.3.1", "known_error": "In our tests against HSE06 with spin–orbit coupling, r²SCAN's mean masses were 8% off for the electrons of 12 semiconductors and 13% off for the holes of nine, which were mostly too light."}, "notes": ["A carrier's mass is the harmonic mean over directions.", "The distance to the next band is the least at one k-point, among the states within 0.1 eV of the edge.", "The remaining notes are on the crystal's structure and ground state.", "The gap in r²SCAN is typically 20 to 30% too narrow, by our tests."], "structure": {"cell": {"a": 5.458, "b": 3.319, "c": 7.559, "beta": 99.1}, "sites": [["Sc", "2e", 0.2328, 0.25, 0.4198], ["W", "2e", 0.3237, 0.25, 0.8229], ["N", "2e", 0.0397, 0.25, 0.6559], ["N", "2e", 0.5338, 0.25, 0.654], ["N", "2e", 0.6948, 0.25, 0.0559]], "relaxed_in": "r²SCAN", "starting_structure": "a calculated one from the Alexandria database"}, "values": {"electron_mass_mₑ": 0.54, "electron_masses_by_direction_mₑ": {"along b": 0.3, "at 11° from c": 0.93, "at 11° from the normal to the bc plane": 0.94}, "electron_density_of_states_mass_mₑ": 0.61, "effective_density_of_conduction_states_at_300_K_per_cm3": 1.2e+19, "conduction_bottom_at": "Γ", "distance_to_the_next_conduction_band_eV": 0.57, "hole_mass_mₑ": 0.77, "hole_masses_by_direction_mₑ": {"at 4° from the normal to the bc plane": 0.35, "along b": 1.1, "at 4° from c": 6.0}, "hole_density_of_states_mass_mₑ": 1.2, "effective_density_of_valence_states_at_300_K_per_cm3": 3.2e+19, "valence_top_at": "Γ", "distance_to_the_next_valence_band_eV": 0.32}, "ground_state": {"method": "r²SCAN", "program": "dft", "energy_above_hull_meV_per_atom": 28, "magnetic_order": "none"}, "run_times": {"this_property": ["r²SCAN single point with band energies (10 atoms, 72 k-points, bands at 116 k-points): 15 s on 4 vCPUs (AMD EPYC).", "r²SCAN single point with band energies, 4 runs (10 atoms, 72 k-points): from 8 s (bands at 320 k-points) to 12 s (bands at 259 k-points) on 16 vCPUs (AMD EPYC), summing to 39 s.", "BoltzTraP2, band interpolation and Boltzmann transport (10 atoms, 3 bands, 635 irreducible k-points): 9 s on 4 vCPUs (AMD EPYC).", "Together these used 12 vCPU-minutes."]}}